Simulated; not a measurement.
{"formula": "Rb2RaCd2O4", "space_group": "C2/m", "property": "refractive index and optical absorption", "method": {"name": "r²SCAN by independent particles, moved to HSE06's gap, without excitons, local fields, phonons or spin–orbit coupling", "program": "dft", "known_error": "In our tests on 54 crystals with direct gaps over 1.2 eV, it missed the refractive index measured below the gap by 3% on average, while Abbe numbers were about a quarter too high, and absorption near the edge was often only half the measured."}, "notes": ["The onsets share the error of HSE06's gap. In our tests on 31 oxides and halides of Zn, Cd, Ga, In, Ge, Sn or Sb, HSE06's gap was nearly always narrower than the measured one, by 0.55 eV on average.", "The remaining notes are on the crystal's structure and ground state.", "Nearly all the compounds of Ra from which the hull is built are copies of like elements' compounds, so a missing competing phase is likelier than usual.", "The gap of an oxide of Zn, Cd, In or tetravalent Sn in r²SCAN is often half the real one."], "values": {"refractive_index_at_long_wavelengths": 1.88, "electronic_permittivity": 3.52, "refractive_index_at_589_nm": 1.95, "refractive_index_at_589_nm_by_polarisation": {"at 17° from a": 1.88, "along b": 1.91, "at 56° from c": 2.07}, "birefringence_at_long_wavelengths": 0.168, "birefringence_at_589_nm": 0.193, "abbe_number": null, "onset_of_direct_absorption_at_1_per_μm_eV": 2.71, "onset_above_band_gap_eV": 0.21, "onset_of_direct_absorption_at_10_per_μm_eV": 3.78, "direct_absorption_at_589_nm_per_μm": 0, "efficiency_of_an_ideal_solar_cell_0.5_μm_thick_by_direct_absorption_percent": 8.2}, "structure": {"cell": {"a": 13.142, "b": 3.951, "c": 9.651, "beta": 128.43}, "sites": [["Rb", "4i", 0.1752, 0, 0.7786], ["Ra", "2a", 0, 0, 0], ["Cd", "4i", 0.3686, 0, 0.623], ["O", "4i", 0.2214, 0, 0.3445], ["O", "4i", 0.4398, 0, 0.1409]], "relaxed_in": "r²SCAN", "starting_structure": "a guess, made by putting other elements into another crystal's structure, with its cell estimated from like compounds, by learned potentials and a fit to DFT's volumes"}, "ground_state": {"method": "r²SCAN", "program": "dft", "energy_above_hull_meV_per_atom": 12, "magnetic_order": "none"}, "notes_on_the_results": {"notes": ["Every transition is moved up by 0.88 eV, which makes the least direct gap 2.60 eV, as in HSE06. The band gap in HSE06 is 2.49 eV, and without phonons nothing is absorbed between the two.", "The transition across r²SCAN's least direct gap, at Γ, is weak: its Kane energy 2|p|²/m is 0.56 eV, as a mean over polarisations. The first transition at that point whose mean Kane energy is 1 eV or more lies 1.01 eV higher.", "Some polarisation reaches 1 per μm at 2.62 eV, and at 2.98 eV all of them do, a spread of 0.37 eV. The first polarisation lies at 15° from c and the last nearly perpendicular to the bc plane, 82° apart.", "Up to 10 eV, the mean ε₂, smoothed by 0.1 eV, has peaks of 2.8 at 6.3 eV and 2.2 at 8.9 eV.", "The mean index rises by 0.0910 from 656 to 486 nm, for an Abbe number of 10.5, which doesn't count, since the crystal absorbs at or near those wavelengths.", "Sunlight (AM1.5G) offers 6.3 mA/cm² above the band gap of 2.49 eV, of which a film 500 nm thick on a mirror, with no reflection at its front, absorbs 4.1 by direct transitions. With only the radiative loss of a perfect absorber with that gap, a film's efficiency would be 8.2%.", "Spin–orbit coupling, which is left out, narrows the band gap by 0.08 eV, but hardly changes the least direct one."]}, "run_times": {"this_property": ["HSE06 single point with band energies (9 atoms, 60 k-points, bands at 3 k-points): 9 s on 16 vCPUs (AMD EPYC).", "r²SCAN single point with independent-particle optics, 2 runs (9 atoms, 108 k-points): 33 s (1 k-point for the optics, 21 empty bands) and 5.4 min (43 empty bands, k·p interpolation between the k-points) on 4 vCPUs (Intel Xeon).", "Together these used 26 vCPU-minutes."]}}